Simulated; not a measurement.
{"material": "amorphous C₆₃B₃₂H₅ at 2.732 g/cm³", "nominal_atomic_percent": {"B": 32.0, "C": 63.0, "H": 5.0}, "how_its_cells_were_made": "Learned potentials (NEPs) cooled 6 melts of about 104 atoms (starting temperature 4000 K) at 8.7 to 140 K/ps, at the stated density. Of several coolings of each, the amorphous one of lowest energy was annealed by the learned potential PET-MAD. The amorphous ones were 6 from NEP89. VASP, in r²SCAN+rVV10 without spin, then relaxed each glass's atoms at 0 K. Springs hindered gas molecules from forming while it was hot. The density is an input. So fast a quench leaves far more dangling bonds than a real film has, and the composition may really crystallise or unmix.", "cells": 6, "density": {"method": "It's an input.", "g_per_cm3": 2.73}, "pressure": {"method": "The static pressure at that density, in r²SCAN+rVV10 by our DFT code.", "known_error": "It was within 1.5 GPa of VASP's in 19 films. It depends on the quench, and isn't a prediction of a deposited film's stress.", "caution": "Some of these results are doubtful; see the notes after them.", "gpa": 10.7, "notes_on_the_results": {"caution": ["At this density the quenched network is strongly compressed, so the values below aren't those of a film that is free of stress."]}}, "thermal_conductivity": {"method": "Calculated by the harmonic theory of Allen and Feldman, in r²SCAN+rVV10 without spin, by our plane-wave PAW DFT code. That relaxed each cell's atoms again at its volume, to 0.003 eV/Å, and found its force constants by perturbation theory, at 500 eV and the k-point (¼, ¼, ¼). They were interpolated to 4×4×4 wavevectors, with the long-ranged forces of the Born charges. Those forces are left out in cells 1, 2, 4 and 6, where the filled and empty levels at that k-point, which may be a defect's, lie within 0.5 eV, and the levels there are smeared by 0.05 eV. A mode's diffusivity sums its couplings to the others by the heat flux, and we gave that sum's delta function a Gaussian's standard deviation of 2.5 to 2.6 meV, which is four spacings of the lower half of the modes. The modes have Bose–Einstein statistics, and the structure is frozen at every temperature. Anharmonicity, the long free paths of sound waves, any electrons' heat and a film's interfaces are left out.", "known_error": "It failed its check, and can read far too low. For 17 films of silicon nitride, silicon and carbon at room temperature, it gave a median 0.7 of the measured value, and 0.4 to 1.0 for eight in ten. It told them apart no better than one constant does. Hydrogenated silicon came out at a third of the measured value, and a bulk diamond-like carbon at under a tenth. Three carbon films read 0.8 to 1.5 at room temperature, and 0.4 to 0.9 at 100 K.", "numerical_tests": "In tests on ten networks' cells, more k-points moved the value at 300 K by 1% or less, and the Born charges' forces by up to 3%. Twice the atoms raised silicon's by 11%. VASP's force constants, with our own sum, agreed within about 1% in one cell.", "cautions": ["Some of these results are doubtful; see the notes after them."], "at_300_k_w_per_m_k": 1.93, "its_standard_error_over_the_cells": 0.02, "by_cell_at_300_k_w_per_m_k": {"1": 1.91, "2": 1.86, "3": 1.98, "4": 1.95, "5": 1.94, "6": 1.95}, "thermal_diffusivity_at_300_k_mm2_per_s": 0.83, "by_temperature_w_per_m_k": {"100 K": 0.448, "150 K": 0.856, "200 K": 1.27, "250 K": 1.63, "300 K": 1.93, "400 K": 2.38, "500 K": 2.66, "600 K": 2.85}, "notes_on_the_results": {"cautions": ["In cells 2, 3 and 6, halving or doubling the Gaussian changes the value at 300 K by 10 to 11%.", "In every cell, halving or doubling the Gaussian changes the value at 100 K by 25 to 37%."]}}, "minimum_thermal_conductivity": {"method": "Cahill and Pohl's formula, for comparison, with the speeds of sound from Voigt's averages of VASP's r²SCAN+rVV10 elastic constants. For those a learned potential proposed how the ions follow a strain.", "known_error": "For 17 films, the value at 300 K was a median 0.75 of the measured one, and 0.55 to 1.5 for eight in ten. It told them apart no better than one constant does.", "longitudinal_and_transverse_speeds_km_per_s": [13.7, 7.98], "at_300_k_w_per_m_k": 1.9, "at_high_temperature_w_per_m_k": 4.6}, "thermodynamics": {"method": "Our harmonic sums over the same r²SCAN+rVV10 modes of our DFT code, at constant volume.", "known_error": "They weren't checked against measurements. They leave out anharmonicity, expansion, the glass transition and the configurational entropy.", "heat_capacity_j_per_g_k": {"100 K": 0.11, "150 K": 0.27, "200 K": 0.461, "250 K": 0.661, "300 K": 0.852, "400 K": 1.18, "500 K": 1.43, "600 K": 1.61}, "vibrational_entropy_at_300_k_j_per_k_and_mole_of_atoms": 5.31, "zero_point_energy_mev_per_atom": 157.0}, "vibrations": {"method": "Our sums over the same harmonic r²SCAN+rVV10 modes and Allen–Feldman diffusivities of our DFT code, with the cells pooled. A participation ratio is 1 where all atoms share a mode's energy equally.", "known_error": "They weren't checked against measurements. In four cells of various glasses, VASP's wavenumbers agreed within about 5 cm⁻¹ (root mean square). So small a cell describes the lowest band poorly, and overstates a localised mode's participation ratio.", "columns": ["per cent of the modes", "their mean diffusivity in mm²/s", "per cent of the conductivity at 300 K", "their mean participation ratio at Γ", "per cent of the infrared intensity at Γ, by the Born charges of cells 3 and 5"], "by_wavenumber_per_cm": {"0 to 200": [2.0, 2.467, 15.0, 0.24, 2.4], "200 to 400": [10.9, 1.045, 30.4, 0.42, 6.1], "400 to 600": [17.7, 0.83, 29.5, 0.48, 9.9], "600 to 800": [18.5, 0.676, 17.1, 0.5, 11.6], "800 to 1000": [16.5, 0.436, 6.0, 0.41, 13.7], "1000 to 1200": [18.2, 0.212, 1.9, 0.33, 24.4], "1200 to 1400": [11.5, 0.068, 0.2, 0.15, 23.6], "1400 to 1600": [2.8, 0.012, 0.0, 0.04, 4.8], "1600 to 1800": [0.4, 0.0, 0.0, 0.02, 0.2], "2000 to 2200": [0.2, 0.0, 0.0, 0.01, 0.0], "2200 to 2400": [0.1, 0.0, 0.0, 0.01, 0.2], "2400 to 2600": [0.2, 0.001, 0.0, 0.01, 2.1], "2600 to 2800": [0.2, 0.0, 0.0, 0.01, 0.0], "2800 to 3000": [0.5, 0.0, 0.0, 0.01, 0.5], "3000 to 3200": [0.4, 0.0, 0.0, 0.01, 0.3], "3200 to 3400": [0.1, 0.0, 0.0, 0.01, 0.0]}}, "run_times": ["r²SCAN+rVV10 relaxation, perturbation theory and Allen–Feldman sums in our DFT code, 4 runs (103 atoms): 237 to 318 s each on 16 vCPUs (AMD EPYC).", "r²SCAN+rVV10 relaxation, perturbation theory with a field and Allen–Feldman sums in our DFT code, 2 runs (103 to 107 atoms): 368 to 379 s each on 16 vCPUs (AMD EPYC)."]}